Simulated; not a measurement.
{"series": "Core levels of the products of the adsorption of BCl3 on Si(111)", "what_changes": "how the surface is ended", "about": "These values are gathered from the members' own records, and the series may have further members that aren't given here. A pair of members is compared in the methods that have both. The methods disagree on it if two put it in opposite orders, each by more than any stated margin, and it's otherwise too close to tell if one is within that margin. Signs are counted likewise. A percentage is null where the mean size is within the margin. Agreement between methods doesn't show that they're right.", "quantities": [{"quantity": "B 1s binding energy from the clean face's vacuum level, in eV", "methods_and_checks": ["Plane-wave PAW DFT in VASP 6.6.1, as the difference of total energies with and without a core hole, corrected on a surface for the hole's periodic images. Each functional takes the same structure, which r²SCAN+rVV10 in our DFT code relaxed, mostly from a learned potential's proposal. Each element's binding energies are tied to one measured line, so the functionals' agreement on their size shows little, and it's their changes between members that test them. The runs have a frozen core, and on our test molecules r²SCAN's 2p shifts of Al, Si, P and S were on average 6 to 7% larger than all-electron PySCF's, by up to 0.6 eV, and some metals' were off by as large a share or more. A small shift whose initial- and final-state parts nearly cancel can be off by a larger one. A member with unlike atoms of an element gives the sort that its note names. Unless the quantity names an element, that atom can be of another element from one member to the next, as the one that binds comes first. Outside metals each face has its own zero, its vacuum level, so a change of binding energy between faces includes that of their potentials, and spectra wouldn't show it as it stands. Members can differ in their site and coverage, and their own records have the known errors."], "members": [{"member": "bare Si(111), with adatoms and rest atoms (2×2)", "note": "1s of B in BCl2, bonded to 2 Cl, and to Si of the surface; its own record has a doubt; its sort is unchecked against measurements. Its energy was slow to settle, probably as electrons drifted into a level that the hole pulls down, so every functional's value may include some or all of that transfer.", "r²SCAN": 195.73, "HSE06": 195.82, "PBEsol": 195.91}, {"member": "Si(111), with one F on each top Si atom", "note": "1s of B in BCl2, bonded to 2 Cl, and to F of the surface; its sort is unchecked against measurements", "r²SCAN": 199.9, "HSE06": 199.89, "PBEsol": 199.8}], "agreement": {"margin": 0.1, "all methods": {"on_each_member's_sign": {"agree": 2, "disagree": 0}, "on_each_pair's_order": {"agree": 1, "disagree": 0}}, "HSE06 against r²SCAN": {"on_each_member's_sign": {"agree": 2, "disagree": 0}, "on_each_pair's_order": {"agree": 1, "disagree": 0}, "mean_difference": 0.04, "mean_absolute_difference_as_percent_of_the_mean_size": 0.0, "mean_absolute_difference_in_changes_between_members_as_percent_of_their_mean_size": 2.4}, "PBEsol against r²SCAN": {"on_each_member's_sign": {"agree": 2, "disagree": 0}, "on_each_pair's_order": {"agree": 1, "disagree": 0}, "mean_difference": 0.04, "mean_absolute_difference_as_percent_of_the_mean_size": 0.1, "mean_absolute_difference_in_changes_between_members_as_percent_of_their_mean_size": 6.7}}}, {"quantity": "shift from free BCl3's B bonded to 3 Cl, in eV", "methods_and_checks": ["Plane-wave PAW DFT in VASP 6.6.1, as the difference of total energies with and without a core hole, corrected on a surface for the hole's periodic images. Each functional takes the same structure, which r²SCAN+rVV10 in our DFT code relaxed, mostly from a learned potential's proposal. Each element's binding energies are tied to one measured line, so the functionals' agreement on their size shows little, and it's their changes between members that test them. The runs have a frozen core, and on our test molecules r²SCAN's 2p shifts of Al, Si, P and S were on average 6 to 7% larger than all-electron PySCF's, by up to 0.6 eV, and some metals' were off by as large a share or more. A small shift whose initial- and final-state parts nearly cancel can be off by a larger one. A member with unlike atoms of an element gives the sort that its note names. Unless the quantity names an element, that atom can be of another element from one member to the next, as the one that binds comes first. Outside metals each face has its own zero, its vacuum level, so a change of binding energy between faces includes that of their potentials, and spectra wouldn't show it as it stands. Members can differ in their site and coverage, and their own records have the known errors."], "members": [{"member": "bare Si(111), with adatoms and rest atoms (2×2)", "note": "1s of B in BCl2, bonded to 2 Cl, and to Si of the surface; counted from free BCl3's B bonded to 3 Cl; its own record has a doubt; its sort is unchecked against measurements. Its energy was slow to settle, probably as electrons drifted into a level that the hole pulls down, so every functional's value may include some or all of that transfer.", "r²SCAN": -4.25, "HSE06": -4.16, "PBEsol": -4.07}, {"member": "Si(111), with one F on each top Si atom", "note": "1s of B in BCl2, bonded to 2 Cl, and to F of the surface; counted from free BCl3's B bonded to 3 Cl; its sort is unchecked against measurements", "r²SCAN": -0.08, "HSE06": -0.09, "PBEsol": -0.17}], "agreement": {"margin": 0.1, "all methods": {"on_each_member's_sign": {"agree": 1, "disagree": 0, "too_close_to_tell": 1}, "on_each_pair's_order": {"agree": 1, "disagree": 0}}, "HSE06 against r²SCAN": {"on_each_member's_sign": {"agree": 1, "disagree": 0, "too_close_to_tell": 1}, "on_each_pair's_order": {"agree": 1, "disagree": 0}, "mean_difference": 0.04, "mean_absolute_difference_as_percent_of_the_mean_size": 2.3, "mean_absolute_difference_in_changes_between_members_as_percent_of_their_mean_size": 2.4}, "PBEsol against r²SCAN": {"on_each_member's_sign": {"agree": 1, "disagree": 0, "too_close_to_tell": 1}, "on_each_pair's_order": {"agree": 1, "disagree": 0}, "mean_difference": 0.045, "mean_absolute_difference_as_percent_of_the_mean_size": 6.2, "mean_absolute_difference_in_changes_between_members_as_percent_of_their_mean_size": 6.5}}}, {"quantity": "Cl 2p3/2 binding energy from the clean face's vacuum level, in eV", "methods_and_checks": ["Plane-wave PAW DFT in VASP 6.6.1, as the difference of total energies with and without a core hole, corrected on a surface for the hole's periodic images. Each functional takes the same structure, which r²SCAN+rVV10 in our DFT code relaxed, mostly from a learned potential's proposal. Each element's binding energies are tied to one measured line, so the functionals' agreement on their size shows little, and it's their changes between members that test them. The runs have a frozen core, and on our test molecules r²SCAN's 2p shifts of Al, Si, P and S were on average 6 to 7% larger than all-electron PySCF's, by up to 0.6 eV, and some metals' were off by as large a share or more. A small shift whose initial- and final-state parts nearly cancel can be off by a larger one. A member with unlike atoms of an element gives the sort that its note names. Unless the quantity names an element, that atom can be of another element from one member to the next, as the one that binds comes first. Outside metals each face has its own zero, its vacuum level, so a change of binding energy between faces includes that of their potentials, and spectra wouldn't show it as it stands. Members can differ in their site and coverage, and their own records have the known errors."], "members": [{"member": "bare Si(111), with adatoms and rest atoms (2×2)", "note": "2p3/2 of Cl, bonded to Si of the surface; its sort is unchecked against measurements", "r²SCAN": 204.02, "HSE06": 203.95, "PBEsol": 203.99}, {"member": "Si(111), with one F on each top Si atom", "note": "2p3/2 of Cl, bonded to Si of the surface; its sort is unchecked against measurements", "r²SCAN": 205.32, "HSE06": 205.35, "PBEsol": 205.24}], "agreement": {"margin": 0.1, "all methods": {"on_each_member's_sign": {"agree": 2, "disagree": 0}, "on_each_pair's_order": {"agree": 1, "disagree": 0}}, "HSE06 against r²SCAN": {"on_each_member's_sign": {"agree": 2, "disagree": 0}, "on_each_pair's_order": {"agree": 1, "disagree": 0}, "mean_difference": -0.02, "mean_absolute_difference_as_percent_of_the_mean_size": 0.0, "mean_absolute_difference_in_changes_between_members_as_percent_of_their_mean_size": 7.7}, "PBEsol against r²SCAN": {"on_each_member's_sign": {"agree": 2, "disagree": 0}, "on_each_pair's_order": {"agree": 1, "disagree": 0}, "mean_difference": -0.055, "mean_absolute_difference_as_percent_of_the_mean_size": 0.0, "mean_absolute_difference_in_changes_between_members_as_percent_of_their_mean_size": 3.8}}}, {"quantity": "shift from free BCl3's Cl bonded to B, in eV", "methods_and_checks": ["Plane-wave PAW DFT in VASP 6.6.1, as the difference of total energies with and without a core hole, corrected on a surface for the hole's periodic images. Each functional takes the same structure, which r²SCAN+rVV10 in our DFT code relaxed, mostly from a learned potential's proposal. Each element's binding energies are tied to one measured line, so the functionals' agreement on their size shows little, and it's their changes between members that test them. The runs have a frozen core, and on our test molecules r²SCAN's 2p shifts of Al, Si, P and S were on average 6 to 7% larger than all-electron PySCF's, by up to 0.6 eV, and some metals' were off by as large a share or more. A small shift whose initial- and final-state parts nearly cancel can be off by a larger one. A member with unlike atoms of an element gives the sort that its note names. Unless the quantity names an element, that atom can be of another element from one member to the next, as the one that binds comes first. Outside metals each face has its own zero, its vacuum level, so a change of binding energy between faces includes that of their potentials, and spectra wouldn't show it as it stands. Members can differ in their site and coverage, and their own records have the known errors."], "members": [{"member": "bare Si(111), with adatoms and rest atoms (2×2)", "note": "2p3/2 of Cl, bonded to Si of the surface; counted from free BCl3's Cl bonded to B; its sort is unchecked against measurements", "r²SCAN": -2.85, "HSE06": -2.94, "PBEsol": -2.88}, {"member": "Si(111), with one F on each top Si atom", "note": "2p3/2 of Cl, bonded to Si of the surface; counted from free BCl3's Cl bonded to B; its sort is unchecked against measurements", "r²SCAN": -1.55, "HSE06": -1.55, "PBEsol": -1.62}], "agreement": {"margin": 0.1, "all methods": {"on_each_member's_sign": {"agree": 2, "disagree": 0}, "on_each_pair's_order": {"agree": 1, "disagree": 0}}, "HSE06 against r²SCAN": {"on_each_member's_sign": {"agree": 2, "disagree": 0}, "on_each_pair's_order": {"agree": 1, "disagree": 0}, "mean_difference": -0.045, "mean_absolute_difference_as_percent_of_the_mean_size": 2.0, "mean_absolute_difference_in_changes_between_members_as_percent_of_their_mean_size": 6.9}, "PBEsol against r²SCAN": {"on_each_member's_sign": {"agree": 2, "disagree": 0}, "on_each_pair's_order": {"agree": 1, "disagree": 0}, "mean_difference": -0.05, "mean_absolute_difference_as_percent_of_the_mean_size": 2.3, "mean_absolute_difference_in_changes_between_members_as_percent_of_their_mean_size": 3.1}}}, {"quantity": "shift from the substrate's own line, of a surface atom that the species has changed, in eV", "methods_and_checks": ["Plane-wave PAW DFT in VASP 6.6.1, as the difference of total energies with and without a core hole, corrected on a surface for the hole's periodic images. Each functional takes the same structure, which r²SCAN+rVV10 in our DFT code relaxed, mostly from a learned potential's proposal. Each element's binding energies are tied to one measured line, so the functionals' agreement on their size shows little, and it's their changes between members that test them. The runs have a frozen core, and on our test molecules r²SCAN's 2p shifts of Al, Si, P and S were on average 6 to 7% larger than all-electron PySCF's, by up to 0.6 eV, and some metals' were off by as large a share or more. A small shift whose initial- and final-state parts nearly cancel can be off by a larger one. A member with unlike atoms of an element gives the sort that its note names. Unless the quantity names an element, that atom can be of another element from one member to the next, as the one that binds comes first. Outside metals each face has its own zero, its vacuum level, so a change of binding energy between faces includes that of their potentials, and spectra wouldn't show it as it stands. Members can differ in their site and coverage, and their own records have the known errors."], "members": [{"member": "bare Si(111), with adatoms and rest atoms (2×2)", "note": "2p3/2 of surface Si bonded to 3 Si, and to B of the species; its sort is unchecked against measurements", "r²SCAN": -0.15, "HSE06": -0.14, "PBEsol": -0.14}, {"member": "Si(111), with one F on each top Si atom", "note": "2p3/2 of surface Si bonded to 3 Si, and to Cl of the species; its sort is unchecked against measurements", "r²SCAN": 0.71, "HSE06": 0.69, "PBEsol": 0.62}], "agreement": {"margin": 0.1, "all methods": {"on_each_member's_sign": {"agree": 2, "disagree": 0}, "on_each_pair's_order": {"agree": 1, "disagree": 0}}, "HSE06 against r²SCAN": {"on_each_member's_sign": {"agree": 2, "disagree": 0}, "on_each_pair's_order": {"agree": 1, "disagree": 0}, "mean_difference": -0.005, "mean_absolute_difference_as_percent_of_the_mean_size": 3.5, "mean_absolute_difference_in_changes_between_members_as_percent_of_their_mean_size": 3.5}, "PBEsol against r²SCAN": {"on_each_member's_sign": {"agree": 2, "disagree": 0}, "on_each_pair's_order": {"agree": 1, "disagree": 0}, "mean_difference": -0.04, "mean_absolute_difference_as_percent_of_the_mean_size": 11.6, "mean_absolute_difference_in_changes_between_members_as_percent_of_their_mean_size": 11.6}}}]}